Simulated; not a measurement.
{"formula": "CrCuAl2", "space_group": "P4/mmm", "property": "optical response and colour of a metal", "method": {"name": "r²SCAN", "program": "dft", "known_error": "In our tests on 21 metals, its reflectance near 633 nm missed the measured one by 4 percentage points in the median, but by 19 to 28 in copper, TiN and AuAl₂, and in an earlier test by 38 in VN."}, "notes": ["The spectrum is that of independent particles, without local fields or spin–orbit coupling. The free electrons' damping isn't calculated, but taken as 0.1 eV. The transitions between bands are smeared by 0.1 eV, and their lifetimes, which would smooth peaks and dips, are left out.", "A reflectance is a flat surface's at normal incidence, and the colour is that of its mirror reflection in daylight. They and ε are means over polarisations. The film is free-standing and has that mean ε, and the sunlight is AM1.5G. The sphere is far smaller than the wavelength, and a value for a range is a mean over photon energy.", "r²SCAN puts the filled d bands of Cu too high, so any transitions from them begin too low, in a true metal by some tenths of an eV. These are the figures of the magnetic order that is given, and can change much with that order. The plasma energy and colour can be far off if the moments are false.", "The lowest plasmon is taken as the first energy at which ε₁ rises through zero with an ε₂ under 2, or under 5 if that zero is sharp. The strongest peak of energy loss can lie far higher. Over 8 eV ε₁ often grazes zero, so the plasmon can be many eV wide, and another zero could have counted. Its energy hasn't been tested against measurement.", "The remaining notes are on the crystal's structure and ground state.", "r²SCAN puts the magnetic metals Cr, Fe and Co too low in energy beside many of their compounds, so one that has been made can seem unstable, most of all where that element is among its competing phases.", "r²SCAN can give a metal moments that are too large, or that the real one lacks, and can choose the wrong order."], "structure": {"cell": {"a": 2.891, "c": 6.547}, "sites": [["Cr", "1a", 0, 0, 0], ["Cu", "1b", 0, 0, 0.5], ["Al", "2h", 0.5, 0.5, 0.2622]], "relaxed_in": "r²SCAN", "starting_structure": "a calculated one from the Alexandria database"}, "values": {"unscreened_plasma_energy_of_free_electrons_eV": 4.16, "least_unscreened_plasma_energy_over_polarisations_eV": 4.1, "polarisation_of_plasmon_and_onset": "none, as they are those of the mean ε", "lowest_plasmon_eV": 17.25, "interband_onset_eV": null, "reflectance_percent": {"450 nm": 55, "550 nm": 55, "633 nm": 56, "650 nm": 56}, "permittivity_at_633_nm": {"ε1": 3.7, "ε2": 26}, "interband_ε2": {"0.5 eV": 26, "0.75 eV": 36, "1 eV": 31, "1.25 eV": 27, "1.5 eV": 27, "2 eV": 26, "3 eV": 18, "5 eV": 10}, "colour_CIELAB": {"L*": 79, "a*": 0, "b*": 1, "C*": 1}, "sunlight_absorbed_by_an_opaque_piece_percent": 43, "daylight_through_a_10_nm_film_percent": 19, "width_of_hyperbolic_range_eV": 0.0, "absorption_of_a_small_sphere_in_water_um2_per_um3": {"400 to 700 nm": 12, "700 to 1350 nm": 4.5}, "mean_interband_ε2_from_800_to_2500_nm": 30}, "ground_state": {"method": "r²SCAN", "program": "dft", "energy_above_hull_meV_per_atom": 47, "magnetic_order": "antiferromagnetic"}, "notes_on_the_results": {"notes": ["The free electrons' plasma energy is 4.16 eV (4.2 across c and 4.1 along c). The mean ε₁ first rises through zero at 0.64 eV, but with an ε₂ of 38 that is too damped to count as a plasmon. The lowest zero that is sharp, or has little loss, is the plasmon at 17.25 eV.", "Up to 8 eV, the mean ε₂ of the transitions between bands has a local peak of 36 at 0.8 eV. It is already over 1 at 0.3 eV, the lowest energy that is looked at, so no onset is given. A clear window, in which it stays under 1 just above the plasmon, is looked for only where the plasmon lies under 5 eV.", "At 633 nm, depending on the polarisation, it reflects 58% across c and 53% along c, a contrast of 5 points.", "The absorption of a small sphere of it in water has no strong, clear peak between 0.5 and 5 eV, but rises to 53 μm² per μm³ by 5 eV. The sphere's plasmon needs ε₁ near −3.5 and a small ε₂.", "From 2.00 eV to 2.66 eV, ε₁ is negative for one polarisation and positive for another, and that is the widest of several such stretches. But to count as hyperbolic it has to be larger in size than ε₂ in both, and no such range is 0.05 eV wide. Within that stretch it comes nearest at 2.20 eV, where ε is −2.4 + 22i across c and 11 + 25i along c."]}, "run_times": {"this_property": ["r²SCAN single point with independent-particle optics (8 atoms, 810 k-points, 405-point k-mesh for the optics, 85 bands, k·p interpolation between the k-points, spin-polarised): 1.8 min on 4 vCPUs (Intel Xeon)."]}}